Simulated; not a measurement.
{"material": "AlN with Fe on 8.33% of the cation sites, stress-free", "series": ["AlN with 4 X on cation sites, in a cell of 48 formula units, stress-free: the element X changes", "AlN with n Fe on cation sites, in a cell of 48 formula units, stress-free: the number n changes"], "method": "Plane-wave PAW DFT in our DFT code, with static nuclei, in a neutral periodic cell of 48 formula units, Al44Fe4N48. Structures were searched with the learned potential PET-MAD, which also proposed the steps, and relaxed on r²SCAN+rVV10's forces at the k-point (¼, ¼, ¼). Values in r²SCAN, PBEsol and LDA are each relaxed again in that functional, on its own lattice, and HSE06's are single points on the r²SCAN+rVV10 structures. Energies, gaps and charges are taken on four k-points that include Γ, after a search for lower electronic states, which also tries spin in the main method, and in the others if the gap is narrow. A gap is between the last filled and the first empty level there, a defect's included. The smooth cutoff is centred at 570 eV, or 510 eV in HSE06. The cell's size and c/a are free, and it keeps its hexagonal shape. The cations are in one fixed quasi-random arrangement. The moments of Fe start high and parallel, and there is no Hubbard U. The search for lower states seldom changes that order, though opposed moments can lie lower, and by unlike amounts in different structures. Coordinations are Hoppe's effective ones, with their weighted bond lengths. The dopants' and vacancies' sites aren't searched again in the reversed state, so it can differ in energy. Uniform reversal is a climbing elastic band on which the columns of atoms along c are held in step. The atoms are otherwise free. A barrier is its top over the starting state. That top wasn't tested for a second unstable direction, so a lower way may lie beside it. The polarisation is half the charge that a reversal moves along c, by Berry phases. Those phases, and the images' and the reversed state's energies, are at (¼, ¼, ¼). The steepest slope is the field along c at which the band's own path would run downhill throughout. Nothing is relaxed in a field, so it only estimates the intrinsic coercive field. Real films switch by nuclei and moving walls, at lower fields. The free path holds no atoms, and its barrier depends on the cell's size. It was searched with PET-MAD, on which its way between the saddles rests. The other methods have only the saddle that is highest in the main one.", "known_errors": ["The checks against measurements give mean differences, for r²SCAN+rVV10 unless another method is named. Our marks were set beforehand. A value's is in brackets, and changes between compositions or stresses have to be within 50% of their size, with 80% going the right way.", "The polarisation, against the remanent one of AlScN, AlBN, AlYN, AlGdN, GaScN and ZnMgO films: 7% off on 15 values (mark 10%); the changes are 37% off; 6 of 6 go the right way. This met our marks.", "The steepest slope of a uniform reversal's energy against its polarisation, in stress-free cells, against alloy films' coercive fields: 4.0 times as large on 9 values (mark 50%). This missed our marks. In clamped AlScN it's 6 times. Films switch by nuclei and moving walls.", "That slope's relative changes, against those of coercive fields: the changes are 39% off; 12 of 14 go the right way. This met our marks.", "Barriers have no measured values. Other dopants weren't checked, nor the effects of vacancies.", "VASP's r²SCAN+rVV10 differs by 1% on 6 barriers (of 228 meV per formula unit on average).", "In undoped crystals, on 24 barriers (of 409 meV per formula unit on average), the differences from the RPA are 3% for r²SCAN+rVV10, 4% for r²SCAN, 8% for PBEsol, 4% for LDA and 2% for HSE06.", "The free path is searched twice, the second time harder, and the lower sound one is kept. ", "Our DFT code warns that the Berry phases' mesh is coarse, but 2×2×4 k-points changed 7 polarisations by 0.2% at most.", "Another quasi-random arrangement of the dopants changed 12 uniform barriers by 4% on average, and 19 meV per formula unit at most."], "doubts": ["Some of these results are doubtful; see the notes after them."], "starting_state": {"r²SCAN+rVV10": {"a_A": 3.114, "c_A": 4.99, "c_over_a": 1.602, "mean_u": 0.3816, "least_and_most_buckling_of_a_column_A": [0.55, 0.6], "volume_per_cation_site_A3": 20.96, "by_element": {"Al": {"coordination": 4.0, "bond_A": 1.89, "bader_charge_e": 2.5}, "Fe": {"coordination": 4.0, "bond_A": 1.96, "bader_charge_e": 1.53}, "N": {"coordination": 4.0, "bond_A": 1.895, "bader_charge_e": -2.42}}, "moment_muB": 20.0}, "gap_eV": {"r²SCAN+rVV10": 1.54, "HSE06": 3.07}}, "uniform_reversal": {"by the layered hexagonal structure": {"motion": "Each buckled layer flattens, and buckles the other way.", "barrier_meV_per_formula_unit": {"r²SCAN+rVV10": 215.2, "r²SCAN": 224.0, "PBEsol": 174.2, "LDA": 162.1, "HSE06": 213.5}, "polarisation_uC_per_cm2": {"r²SCAN+rVV10": 134.2, "r²SCAN": 133.9, "PBEsol": 133.3}, "no_polarisation": {"LDA": "The gap falls under 0.15 eV on this route."}, "steepest_slope_as_a_field_there_and_back_MV_per_cm": {"r²SCAN+rVV10": [30.5, 30.5], "r²SCAN": [31.2, 31.2], "PBEsol": [28.7, 29.0]}, "reversed_state's_energy_meV_per_formula_unit": {"r²SCAN+rVV10": 0.0, "r²SCAN": 0.0, "PBEsol": 0.0, "LDA": 0.0}, "r²SCAN+rVV10": {"anions'_mean_travel_against_the_cations_A": 1.181, "effective_charge_of_an_anion_over_that_travel_e": -2.97, "images": {"charge_switched_uC_per_cm2": [0.0, 8.2, 20.1, 38.0, 63.5, 97.2, 134.5, 170.9, 204.7, 230.2, 248.1, 260.1, 268.3], "energy_meV_per_formula_unit": [0.0, 17.7, 64.1, 129.9, 191.2, 215.3, 208.1, 215.3, 191.3, 130.3, 64.4, 17.7, 0.0], "largest_force_left_eV_per_A": 0.08}}, "top": {"r²SCAN+rVV10": {"a_A": 3.274, "c_A": 4.272, "c_over_a": 1.305, "mean_u": 0.5298, "least_and_most_buckling_of_a_column_A": [-0.13, -0.12], "volume_per_cation_site_A3": 19.83, "by_element": {"Al": {"coordination": 4.3, "bond_A": 1.926, "bader_charge_e": 2.52}, "Fe": {"coordination": 4.4, "bond_A": 1.997, "bader_charge_e": 1.56}, "N": {"coordination": 4.3, "bond_A": 1.931, "bader_charge_e": -2.44}}, "moment_muB": 20.0}, "gap_eV": {"r²SCAN+rVV10": 0.88, "HSE06": 2.12}}}}, "lowest_free_path_found": {"search": "PET-MAD relaxed 10 paths, towards 1 reversed state. The one that was kept, by its r²SCAN+rVV10 top, began as the route by the layered hexagonal structure, taken by single columns. It has 21 high summits in PET-MAD, of which r²SCAN+rVV10 refined 2.", "barrier_meV_per_formula_unit": {"r²SCAN+rVV10": 91.5, "r²SCAN": 87.7, "PBEsol": 89.4, "LDA": 93.1, "HSE06": 87.6}, "r²SCAN+rVV10": {"barrier_eV_per_cell": 4.39, "barrier_over_the_lowest_uniform_one": 0.43, "columns_at_the_top": {"under a fifth of the way": 13, "on their way": 1, "over four fifths of the way": 10}}, "top": {"r²SCAN+rVV10": {"a_A": 3.124, "c_A": 5.06, "c_over_a": 1.619, "mean_u": 0.4846, "least_and_most_buckling_of_a_column_A": [-0.64, 0.64], "volume_per_cation_site_A3": 21.39, "by_element": {"Al": {"coordination": 3.9, "bond_A": 1.885, "bader_charge_e": 2.5}, "Fe": {"coordination": 4.0, "bond_A": 1.959, "bader_charge_e": 1.54}, "N": {"coordination": 3.9, "bond_A": 1.89, "bader_charge_e": -2.42}}, "moment_muB": 20.0}, "gap_eV": {"r²SCAN+rVV10": 1.55, "HSE06": 3.07}}}, "changes": {"from": "AlN, stress-free", "the barrier to uniform reversal by the layered hexagonal structure, in meV per formula unit": {"r²SCAN+rVV10": -11.0, "r²SCAN": -10.8, "PBEsol": -20.3, "LDA": -32.0, "HSE06": -10.1, "methods_agree_on_the_sign": "yes"}, "the barrier on the lowest free path found, in meV per formula unit": {"r²SCAN+rVV10": -3.5, "r²SCAN": -3.7, "PBEsol": -3.1, "LDA": -2.9, "HSE06": -4.4, "methods_agree_on_the_sign": "yes"}, "the polarisation that reverses by the layered hexagonal structure, in μC/cm²": {"r²SCAN+rVV10": -0.8, "r²SCAN": -0.8, "PBEsol": -0.5, "methods_agree_on_the_sign": "yes among these, but there is no value in LDA"}}, "r²SCAN+rVV10_structure_at_the_top_by_the_layered_hexagonal_structure": {"cell_A": [[9.822, 0.0, 0.0], [0.0, 11.342, 0.0], [0.0, 0.0, 8.543]], "fractional_positions": {"Al": "0.0000 0.0003 0.9633; 0.1664 0.2501 0.9625; 0.0003 0.1668 0.2124; 0.1657 0.4163 0.2123; 0.9982 0.0007 0.4625; 0.1647 0.2498 0.4633; 0.9999 0.1665 0.7135; 0.1648 0.4165 0.7137; 0.9997 0.4999 0.9631; 0.1660 0.7502 0.9627; 0.0010 0.6662 0.2123; 0.1655 0.9163 0.2126; 0.9979 0.5003 0.4627; 0.1642 0.7499 0.4631; 0.9998 0.6663 0.7136; 0.1657 0.9168 0.7133; 0.3327 0.9999 0.9640; 0.5002 0.2494 0.9630; 0.3327 0.1673 0.2120; 0.5001 0.4148 0.2139; 0.5019 0.2484 0.4625; 0.3321 0.1655 0.7136; 0.3332 0.5001 0.9645; 0.4994 0.7508 0.9623; 0.3317 0.6676 0.2123; 0.5001 0.9182 0.2122; 0.5017 0.7501 0.4636; 0.3324 0.6686 0.7138; 0.5002 0.9173 0.7137; 0.6671 0.9999 0.9632; 0.8335 0.2496 0.9627; 0.6672 0.1664 0.2124; 0.8348 0.4149 0.2121; 0.6688 0.0001 0.4626; 0.8335 0.2498 0.4632; 0.6682 0.1651 0.7134; 0.8348 0.4159 0.7135; 0.6671 0.4991 0.9633; 0.8344 0.7508 0.9623; 0.8343 0.9181 0.2125; 0.6696 0.5005 0.4622; 0.8337 0.7505 0.4636; 0.6675 0.6680 0.7145; 0.8340 0.9170 0.7133", "Fe": "0.3330 0.9997 0.4624; 0.4998 0.4166 0.7124; 0.3320 0.5007 0.4624; 0.6671 0.6671 0.2118", "N": "0.0002 0.0011 0.2273; 0.1663 0.2501 0.2281; 0.9993 0.1662 0.4783; 0.1602 0.4147 0.4781; 0.9999 0.0005 0.7286; 0.1662 0.2499 0.7278; 0.0002 0.1668 0.9775; 0.1657 0.4161 0.9781; 0.9998 0.4999 0.2272; 0.1659 0.7498 0.2280; 0.9990 0.6657 0.4782; 0.1602 0.9146 0.4776; 0.9996 0.5001 0.7287; 0.1655 0.7506 0.7280; 0.9999 0.6663 0.9776; 0.1655 0.9162 0.9784; 0.3324 0.0005 0.2211; 0.5000 0.2477 0.2277; 0.3328 0.1719 0.4784; 0.5065 0.4140 0.4704; 0.3324 0.9991 0.7334; 0.5004 0.2439 0.7281; 0.3327 0.1674 0.9775; 0.5004 0.4159 0.9835; 0.3325 0.5003 0.2216; 0.4947 0.7530 0.2282; 0.3329 0.6726 0.4785; 0.5061 0.9152 0.4783; 0.3275 0.5031 0.7337; 0.4994 0.7508 0.7281; 0.3330 0.6678 0.9779; 0.5007 0.9170 0.9779; 0.6672 0.0002 0.2272; 0.8340 0.2491 0.2278; 0.6680 0.1658 0.4780; 0.8338 0.4160 0.4779; 0.6676 0.9993 0.7287; 0.8336 0.2496 0.7279; 0.6673 0.1665 0.9778; 0.8339 0.4158 0.9778; 0.6684 0.4951 0.2269; 0.8391 0.7531 0.2280; 0.6676 0.6665 0.4835; 0.8336 0.9169 0.4777; 0.6724 0.5019 0.7289; 0.8348 0.7513 0.7280; 0.6667 0.6671 0.9710; 0.8337 0.9170 0.9781"}}, "notes_on_the_results": {"doubts": ["In images of the route by the layered hexagonal structure, our DFT code warned of lower_energy_magnetic_state.", "The cell's net moment differs between the top of the route by the layered hexagonal structure and the wurtzite phase, at 18 against 20 μB in PBEsol and 16 against 20 μB in LDA, so the energy between them includes a change of spins."]}, "run_times": ["one route's r²SCAN+rVV10 relaxations and elastic bands in our DFT code, with starts and steps from PET-MAD (96 atoms): 838 s on 8 vCPUs (AMD EPYC 9755).", "a search for paths with PET-MAD, and its r²SCAN+rVV10 saddles in our DFT code, 2 runs (96 atoms): 2,633 to 5,085 s each on 16 vCPUs (AMD EPYC 9755, Intel Xeon 6975P-C).", "r²SCAN+rVV10 single points in our DFT code, with a search for lower electronic states and Bader charges (96 atoms): 2,059 s on 8 vCPUs (AMD EPYC 9755).", "the phases, bands and saddle relaxed again in r²SCAN, in our DFT code, with steps from PET-MAD (96 atoms): 531 s on 8 vCPUs (AMD EPYC 9755).", "r²SCAN single points in our DFT code, with a search for lower electronic states (96 atoms): 1,547 s on 8 vCPUs (AMD EPYC 9755).", "the phases, bands and saddle relaxed again in PBEsol, in our DFT code, with steps from PET-MAD (96 atoms): 1,762 s on 8 vCPUs (AMD EPYC 9755).", "PBEsol single points in our DFT code, with a search for lower electronic states (96 atoms): 841 s on 8 vCPUs (AMD EPYC 9755).", "the phases, bands and saddle relaxed again in LDA, in our DFT code, with steps from PET-MAD (96 atoms): 1,712 s on 8 vCPUs (AMD EPYC 9755).", "LDA single points in our DFT code, with a search for lower electronic states (96 atoms): 694 s on 8 vCPUs (AMD EPYC 9755).", "HSE06 single points in our DFT code, with a search for lower electronic states (96 atoms): 86 s on one H100.", "r²SCAN+rVV10 single points in our DFT code, with a search for lower electronic states and Berry phases (96 atoms): 1,416 s on 8 vCPUs (AMD EPYC 9755).", "r²SCAN single points in our DFT code, with a search for lower electronic states and Berry phases (96 atoms): 1,581 s on 8 vCPUs (AMD EPYC 9755).", "PBEsol single points in our DFT code, with a search for lower electronic states and Berry phases (96 atoms): 796 s on 8 vCPUs (AMD EPYC 9755).", "LDA single points in our DFT code, with a search for lower electronic states and Berry phases (96 atoms): 642 s on 8 vCPUs (AMD EPYC 9755)."]}